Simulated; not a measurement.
{"formula": "TiMoN2", "space_group": "P4/mmm", "property": "vacancy", "of": {"defect": "N vacancy", "charge": 0}, "method": {"name": "r²SCAN supercell, relaxed in a fixed cell", "program": "dft", "known_error": "In 25 pure metals the vacancy's energy was 0.3 eV from the measured one on average and up to 1.1 eV off; no alloy or metallic compound was checked, and of magnetic compounds only two oxides, whose O vacancies were 0.3 and 0.9 eV too high."}, "notes": ["An element's sites are numbered in the order in which the structure lists them."], "caution": "The crystal's structure or ground state is in some doubt; see the notes after the results.", "values": {"formation_energy_with_its_atom_put_in_its_element_eV": null, "element_as": null, "change_of_net_moment_muB": null}, "structure": {"cell": {"a": 3.03, "c": 4.3}, "sites": [["Ti", "1a", 0, 0, 0], ["Mo", "1d", 0.5, 0.5, 0.5], ["N", "1b", 0, 0, 0.5], ["N", "1c", 0.5, 0.5, 0]], "relaxed_in": "r²SCAN", "starting_structure": "an ordered model of a disordered alloy, made by putting other elements into a structure from the Materials Project or the Crystallography Open Database and relaxing it with the learned potential PET-OMat"}, "ground_state": {"method": "r²SCAN", "program": "dft", "energy_above_hull_meV_per_atom": 195, "magnetic_order": "antiferromagnetic"}, "notes_on_the_results": {"notes": ["Its energy isn't settled. The crystal itself has a lower form, into which the defect lets it relax. With the atom put back, the supercell of 72 atoms relaxes to 45 meV per atom under the crystal, or 3.23 eV in all. There Mo has moved furthest, by 0.29 Å, and to within 0.1 Å the space group is P-1. In a supercell of 72 atoms that repeats every 9.6 Å, the calculation gave 0.52 eV for the vacancy on N1, against N₂ molecules. The vacancy is set against the supercell relaxed without it, which lies 3.23 eV under the undistorted crystal. The cell's net moment changed by 0.27 μB. A lone vacancy's energy in this crystal may be very different, so nothing here counts as a value. A learned potential (PET-OMat) finds the crystal itself ready to distort, as DFT does, so DFT started from the undistorted crystal. Other minima weren't looked for, and one may be lower.", "The remaining notes are on the crystal's structure and ground state.", "Only some starts reach its moments, and DFT often gives such a metal moments that the real one lacks, so this one's may not be real."]}, "run_times": {"this_property": ["The learned potential PET-OMat, relaxations of a supercell with a vacancy (71 atoms, 2 defect positions): 48 s on 16 vCPUs (Intel Xeon).", "r²SCAN relaxation in a fixed cell, 4 runs (3×3×3 k-mesh, spin-polarised): from 4.1 min (72 atoms, 11 steps) to 5.0 min (71 atoms, 11 steps) on 16 vCPUs (AMD EPYC), summing to 18 min.", "r²SCAN single point, 3 runs (spin-polarised): from 48 s (8 atoms, 1,944 k-points) to 7.9 min (71 atoms, 6×6×6 k-mesh) on 16 vCPUs (AMD EPYC), summing to 16 min.", "r²SCAN single point (8 atoms, 243 k-points, spin-polarised): 25 s on 4 vCPUs (AMD EPYC).", "Together these used 9.4 vCPU-hours.", "Its runs, timed or not, include those on the perfect crystal, but not any shared ones behind its element's energy."]}}